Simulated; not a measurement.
{"formula": "Pr2MoB2O9", "space_group": "P-1", "property": "point defect", "of": {"defect": "Zr on Pr's site", "site": ["Pr", "2i", 0.3449, 0.2948, 0.9519]}, "method": {"name": "r²SCAN supercell at one k-point, searched from several starting structures in PBEsol, relaxed in VASP, given its energies by single points in our DFT code, corrected for its size, and set against HSE06's band edges", "program": "VASP 6.6.1 for the supercells' structures, with our DFT code for their energies, our DFT code for the band edges and the permittivity, and pydefect 0.10.1 for the correction", "known_error": "Twenty donors' levels were 0.15 eV from measured ones on average, but the seven deeper than 0.1 eV were 0.4 off and the worst 1.4; formation energies were 0.5 eV off for Schottky and Frenkel pairs, nearly all in halides, and a like calculation of neutral oxygen vacancies was 0.8 eV off. All those tests but the oxygen vacancies' had VASP's energies for the supercells, and not our DFT code's. The cells weren't relaxed again in our DFT code, which would usually change the energies only slightly. A capture's relaxation and emission peak are more sensitive to that."}, "notes": ["Charges from +1 to −1 were calculated, in a supercell of 84 atoms whose images lie 10.0 Å apart. There, at one mean-value k-point, away from Γ, VASP relaxed twelve defect structures with PBEsol, and then, with r²SCAN, the best at each charge that the defect held. A relaxation stops, often at its first step in the second functional, once it is predicted to gain under 4 meV more in the first or 8 meV in the second, and that gain is counted. One that runs out of steps may have up to 50 meV left. The size correction (after Kumagai and Oba) uses a static permittivity of 9.6 to 11.4 by axis. Of two sites it is on the one that is lowest at a charge of +1, by 0.46 eV in PBEsol. Its other charges were started only there, and on another site its levels may differ.", "Aligned by the mean electrostatic potential, HSE06's valence-band top lies 0.80 eV below r²SCAN's, and its conduction-band bottom 0.35 eV above r²SCAN's, whose gap is 3.58 eV with the supercell's settings. The 4f electrons of Pr are held in the core, so any band edge, level or trapping that they would bring is left out. Unless it is said below, a deep level stays put while those edges move, so its depth changes by that edge's shift.", "The competing phases have Pr only as trivalent, so a real phase with another valence could raise the defect's least cost.", "Only the nearest neighbours are listed, so longer bonds may be left out. In such a compound of Mo, HSE06's gap may be too wide as well as too narrow, and the levels' depths err with it. The edges' error also passes into the formation energies of charged states, and of those with a shallow or localised carrier.", "The remaining notes are on the crystal's structure and ground state.", "Pr is calculated as trivalent, with its 4f electrons held in the core, so their moment and levels are left out. Its PAW file is pslibrary's, regenerated with an added f projector that was set by agreement with VASP.", "Pr's filled 4f level can really lie above the anions' bands, and narrow the gap greatly.", "The gap in r²SCAN is usually too narrow, unless a real 4f level lies inside it."], "caution": "Some of these results are doubtful; see the notes after them.", "structure": {"cell": {"a": 5.311, "b": 7.036, "c": 10.633, "alpha": 74.89, "beta": 76.24, "gamma": 73.38}, "sites": [["Pr", "2i", 0.1304, 0.4204, 0.3145], ["Pr", "2i", 0.3449, 0.2948, 0.9519], ["Mo", "2i", 0.4666, 0.7905, 0.4193], ["B", "2i", 0.0425, 0.9114, 0.1369], ["B", "2i", 0.2386, 0.7483, 0.8443], ["O", "2i", 0.0248, 0.7182, 0.1448], ["O", "2i", 0.0471, 0.6444, 0.8599], ["O", "2i", 0.1904, 0.9569, 0.8151], ["O", "2i", 0.1925, 0.3165, 0.5567], ["O", "2i", 0.2663, 0.9754, 0.0765], ["O", "2i", 0.2677, 0.7093, 0.5697], ["O", "2i", 0.3595, 0.0552, 0.378], ["O", "2i", 0.4211, 0.6729, 0.2993], ["O", "2i", 0.4897, 0.6366, 0.8656]], "relaxed_in": "r²SCAN", "starting_structure": "a measured one from the Crystallography Open Database"}, "values": {"host_band_gap_eV": 4.73, "stable_charges": [1, 0], "further_charges_may_be_stable": true, "transition_levels": [{"charges": "+1/0", "above_valence_band_eV": 3.32, "below_conduction_band_eV": 1.41, "kind": "electron localised at the defect"}], "formation_energy_with_fermi_level_at_valence_band_top_eV": {"+1": -1.91, "0": 1.41}, "formation_energy_with_fermi_level_in_mid_gap_eV": 0.46, "growth_for_these_energies": {"favours_the_defect": "most", "chemical_potentials_from_elements_at_0_K_eV": {"Zr": -6.45, "Pr": -6.27}, "in_equilibrium_with": ["solid Pr₂B₄O₉ (structure by analogy)", "solid Pr₂Mo₃O₁₂ from the Materials Project", "solid MoO₂ from the Materials Project", "solid ZrO₂ from the Materials Project"]}, "unpaired_electrons_outside_4f_shells": {"+1": 0, "0": 1}, "capture_of_a_carrier": {"charge_before": 0, "captures": "hole", "zero_phonon_line_eV": 3.32, "relaxation_energy_eV": 1.17, "mean_phonon_energy_meV": 73, "huang_rhys_factor": null, "classical_barrier_to_nonradiative_capture_eV": 0.99, "emission_peak_if_radiative_eV": 2.15, "emission_width_at_300_K_eV": 0.73}}, "ground_state": {"method": "r²SCAN", "program": "our DFT code", "energy_above_hull_meV_per_atom": 0, "magnetic_order_without_4f_moments": "none"}, "notes_on_the_results": {"notes": ["The formation energies and levels are from single points in our DFT code with r²SCAN, at the same k-point, on the structures that VASP relaxed: the perfect cell's and the defect's at charges of +1, 0 and −1, and also as the trapped electron distorts it. The elements' energies are our DFT code's too, as the chemical potentials are. The structures, the spins, the orbitals that decide which states count and the relaxation that follows a capture are VASP's. So are r²SCAN's own gap and band edges above, and the energy by which the perfect crystal traps a carrier, which therefore compares only roughly with the energies here. Our DFT code holds the 4f electrons of Pr in the core too, with an f projector that was set by agreement with VASP.", "At the level (+1/0) the electron is localised on a single Mo (one with 4 O neighbours). Its energy is taken from the orbital that it fills, in the distorted cell with that orbital empty, since r²SCAN would spread it out, and moves with the conduction-band bottom from r²SCAN to HSE06. It isn't known whether the defect can turn negative, since no starting structure put a second electron into the first one's distortion.", "At a charge of +1, it has 7 O at 2.14 to 2.45 Å, where Pr had 8 O at 2.39 to 2.65 Å (of which 1 O is now 3.09 Å away). At a charge of 0 the defect has the localised electron. 69% of its orbital is on one Mo, with 9% on one O nearby. The Mo's 4 bonds to O, of 1.76 to 1.81 Å, lengthen by between 0.02 and 0.15 Å.", "At a charge of 0 the defect can capture a hole from the valence-band top, which frees 3.32 eV. The atoms then move, by 5.6 amu^½ Å in mass-weighted distance, and give 1.17 eV to phonons, so the emission peaks at 2.15 eV. Of that relaxation, 0.31 eV is the correction for the cell's size, mostly for the ions' polarisation beyond it. The motion and its forces are only those within the cell. By the forces that set off that motion, the phonons' mean energy is 73 meV, and so the Huang–Rhys factor is 16. That makes the band 0.69 eV wide at half its height in the cold, and 0.73 eV at 300 K. The two states' parabolas cross 0.99 eV up, which is the classical barrier to capture without light. Any error in HSE06's gap passes into these energies. Stiff modes rule the phonons' mean energy, and far softer ones the atoms' motion, so that Huang–Rhys factor can't be trusted. This isn't the light of a transition within Zr's own d or f shells, which wasn't calculated. The hole is taken from its band's edge, though by this method it first traps itself in this crystal, by 0.88 eV, which would lower the zero-phonon line by as much. In our tests in GaN, this method's emission peaks were 0.15 to 0.9 eV too low.", "Where Zr has a partly filled d or f shell, its levels are less sure, since r²SCAN misplaces such a shell. At a charge of −1 the extra electrons spread widely from each of the search's usual starting structures that settled in PBEsol, whose conduction band lies too low. A DX centre isn't ruled out.", "By this method an electron also traps itself in the perfect crystal, by 1.02 eV, so no more than the rest of its depth binds it to the defect.", "O₂ is taken as no richer than at 1000 K and 1 bar, and all else is at 0 K. With the Fermi level less than 1.91 eV above the valence-band top its energy is below zero, so it would form until it had pushed the Fermi level back."]}, "run_times": {"this_property": ["Our DFT code, r²SCAN single point (28 atoms, 24 k-points): 22 s on 4 vCPUs (AMD EPYC).", "Our DFT code, HSE06 single point with band energies (28 atoms, 18 k-points, bands at 5 k-points): 2.9 min on 16 vCPUs (AMD EPYC).", "Our DFT code, r²SCAN single point with band energies (28 atoms, 64 k-points, bands at 4 k-points): 13 s on 16 vCPUs (AMD EPYC).", "Our DFT code, r²SCAN DFPT Γ-point phonons, permittivity and Born charges with their ground state (28 atoms, 24 k-points): 31 min on 16 vCPUs (AMD EPYC).", "pydefect, finite-size charge corrections, 16 runs: 2 to 4 s each on 4 vCPUs (AMD EPYC), summing to 45 s.", "Our DFT code, r²SCAN single point, 5 runs (84 atoms, 1 k-point): from 11 s to 61 s (spin-polarised) on 16 vCPUs (Intel Xeon), summing to 2.1 min.", "Our DFT code, r²SCAN single point with band energies (28 atoms, 64 k-points, bands at 13 k-points): 85 s on 16 vCPUs (Intel Xeon).", "Its runs, timed or not, include those on the perfect crystal, and any on an element, but not those behind its hull of competing phases."]}}